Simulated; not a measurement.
{"step": "SiIN(CH3)2* → N(CH3)2* + SiI*", "face": "Ti₅Si₃(0001)", "about": "Part of a network of reactions for the thermal atomic layer deposition of Ti5Si3 on itself. The slab was cut from the crystal at rev-vdW-DF2's lattice (a = 7.444, c = 5.105 Å), and is 7.7 Å thick, with its lowest 53% of atoms held and Si and Ti outermost. In rev-vdW-DF2 it had the lowest surface energy of 13 endings of 3 low-index faces that aren't polar, each in its smallest cell, at chemical potentials midway between those of the film's equilibria with its two neighbouring solids. It's a magnet in rev-vdW-DF2, with up to 0.3 μB on an atom, and the learned potentials that proposed its structures take no spin. In rev-vdW-DF2's tests of this slab with Cl, CO and an adatom, a finer k-mesh than the energies' moved an energy of adsorption by up to 0.005 eV (0.2%), and more held layers by 0.08 eV (3.8%), where the percentages are of those energies' mean size. The moments lie in the slab's held underside, and the calculated crystal has none. They vary by a few μB a cell with the method and the k-mesh, at little cost in energy. r²SCAN+rVV10 would make the clean slab a stronger magnet, and 10 meV an atom lower than without spin, but that state isn't used.", "method": "Plane-wave PAW DFT in our DFT code. rev-vdW-DF2 made the structures and vibrations, from starts that learned potentials proposed, and r²SCAN+rVV10, optB88-vdW and RPBE are single points on those structures. optB88-vdW is close kin to rev-vdW-DF2, so their agreement shows little, and RPBE has no dispersion, so it binds large fragments too weakly. A star marks what is adsorbed. Each fragment is alone in its cell on a clean face, where a film that grows is crowded and rough. Energies are electronic, with no zero-point energy unless they say so. The slab is Ti54Si36, with its lowest 48 atoms held, in a cell of 1.44 nm² by 25 Å, with a dipole correction. Its k-mesh is 2×2 shifted for structures and 3×3 shifted for energies, which are extrapolated from a Gaussian smearing of 0.2 eV. Each energy had a search for lower electronic states. rev-vdW-DF2's also tested for a magnet, and the other methods have spin only where it found one. Wavenumbers are with the slab held still, so by the reduced mass the stretch of a bond to one of its atoms is too low, by up to about half where that atom is much the lighter. Reactants and products are each at their lowest found, and apart, from runs that aren't among those timed here. Atoms count as bonded within 1.22 times the sum of their covalent radii plus 0.1 Å, and hollows of different stacking aren't told apart.", "search": "The learned potential PET-MAD began 18 scans and 40 guesses with the bonds half made, and refined the lowest, which it also tried at 24 other places. Another learned potential climbed from 32 copies of the lowest tops. DFT tried 3 of the lowest paths, and a lower one may exist. Moves between sites and conformers are taken to be faster than the step. One calculator jumped between all these structures, which is the likely cause of any warning on its trajectory's energy.", "known_errors": ["Against 15 barriers of small molecules on Ru, Rh, Ir and NiAl, derived from measurements (three are those of functionals that match molecular beams, one of them RPBE), the mean absolute error was 0.41 eV (46% of the mean size) in rev-vdW-DF2, 0.50 (55%) in r²SCAN+rVV10, 0.35 (39%) in optB88-vdW and 0.16 (18%) in RPBE. On average rev-vdW-DF2 put the 7 from the gas 0.56 eV (77%) too low, the 5 splittings on the surface 0.29 eV (31%) too low and the 3 recombinations 0.28 eV (22%) too high. In rev-vdW-DF2, 29 differences between them of over 0.2 eV (0.87 on average) were 58% off, and 86% had the right sign. So rev-vdW-DF2 missed our pass mark (0.2 eV and 25%, with differences under 50% off and 85% right in sign). RPBE met it. Trends between faces are barely tested. No measured case had a halogen, a precursor or a large ligand, or was on Mo or a silicide.", "A random 162 steps were searched again on PET-MAD alone, about three times as hard and from another seed. In rev-vdW-DF2 its top was over 0.1 eV lower (about 14% of a typical barrier) in 24, and that much higher in 11. Only 10 of the lower ones were converged saddles that lead to the products, and those were at most 0.5 eV lower.", "As a test of the program alone, VASP made r²SCAN+rVV10 single points on the same structures for 1099 steps of smaller fragments without spin. Its barriers differed from our DFT code's by a mean 0.004 eV (0.6% of their mean size), and by at most 0.03."], "outcome": "The top is a saddle that was converged on DFT's forces, with a negative curvature along its mode. DFT relaxations from its two sides gave the structures before and after it. Those could stop at 0.05 eV/Å, so either may be a shelf and no true minimum.", "top_above_the_reactants_eV": {"rev-vdW-DF2": 1.12, "r²SCAN+rVV10": 1.26, "optB88-vdW": 1.11, "RPBE": 1.09, "range": "0.17 eV, 15% of their mean size (0.15 eV without RPBE)"}, "reaction_energy_eV": {"rev-vdW-DF2": 0.11, "r²SCAN+rVV10": 0.11, "optB88-vdW": 0.22, "RPBE": 0.37, "range": "0.26 eV, 128% of their mean size (0.11 eV without RPBE)", "signs": "agree"}, "rates": {"about": "By transition-state theory, at kT/h over the highest in free energy of the top and the two sides, with no tunnelling, diffusion or count of equivalent paths. Where two fragments meet, a constant is per site, and is to be multiplied by both coverages. The adsorbate's atoms vibrate harmonically on a rigid slab, with imaginary modes and those under 50 cm⁻¹ raised to that, which understates the entropy of what is loosely bound.", "°C": [200, 300, 400], "forward": {"rev-vdW-DF2_zero_point_change_to_the_top_eV": -0.06, "rev-vdW-DF2_prefactor_over_the_top_at_300_°C_per_s": "3.1e+13", "log10_rate_constant_per_s": {"rev-vdW-DF2": [2.1, 4.2, 5.6], "r²SCAN+rVV10": [0.6, 2.9, 4.6], "optB88-vdW": [2.2, 4.3, 5.7], "RPBE": [2.5, 4.4, 5.8], "range": [1.9, 1.5, 1.2], "range_without_RPBE": [1.6, 1.4, 1.1]}}, "backward": {"rev-vdW-DF2_zero_point_change_to_the_top_eV": 0.0, "rev-vdW-DF2_prefactor_over_the_top_at_300_°C_per_s": "2.4e+13", "log10_rate_constant_per_s": {"rev-vdW-DF2": [2.5, 4.5, 5.8], "r²SCAN+rVV10": [1.1, 3.3, 4.8], "optB88-vdW": [3.8, 5.5, 6.7], "RPBE": [5.6, 7.0, 8.0], "range": [4.5, 3.7, 3.2], "range_without_RPBE": [2.7, 2.2, 1.9]}}}, "in_rev-vdW-DF2": {"apart": {"SiIN(CH3)2*": "N to 1 Ti; Si to 3 Ti; I to 1 Ti", "N(CH3)2*": "C to 1 Ti (×2); H to 1 Ti (×2); N to 3 Ti", "SiI*": "Si to 1 Si and 3 Ti; I to 1 Ti"}, "along_the_path": {"before": {"eV_against_the_top_on_the_structures_mesh": -1.12, "parting_N5–Si10_Å": 1.85, "bonded": "N to 1 Ti; Si to 3 Ti; I to 1 Ti"}, "top": {"eV_against_the_top_on_the_structures_mesh": 0.0, "parting_N5–Si10_Å": 3.52, "bonded": "N to 1 Si and 1 Ti; Si to 1 Si and 3 Ti; I to 1 Ti"}, "after": {"eV_against_the_top_on_the_structures_mesh": -0.14, "parting_N5–Si10_Å": 3.75, "bonded": "N to 1 Si and 1 Ti; Si to 1 Si and 3 Ti; I to 1 Ti"}}, "at_the_top": {"bonds_to_the_slab_Å": {"N5–Ti(s)": [2.04], "N5–Si(s)": [2.3], "Si10–Ti(s)": [2.38, 2.6, 2.87], "Si10–Si(s)": [2.78], "I11–Ti(s)": [2.98]}, "own_bonds_Å": {"C1–N5": 1.47, "N5–C6": 1.47, "Si10–I11": 2.53}, "bader_charge_e": -1.22, "bader_charges_e": {"C1": 0.3, "N5": -1.16, "C6": 0.3, "Si10": -0.28, "I11": -0.43}, "work_function_eV": {"clean": 4.54, "with_it": 4.32}, "d_band_centre_of_the_bonded_atoms_when_clean_eV": 0.95, "moment_of_the_cell_μB": {"clean": 2.07, "with_it": 2.51}, "largest_move_of_a_slab_atom_Å": 0.32, "wavenumbers_cm-1": "110i 36 52 85 88 109 134 150 190 211 247 271 286 382 501 898 1010 1059 1094 1099 1199 1377 1399 1414 1422 1432 1441 2883 2886 2932 2937 3019 3022", "structure_Å": "C1 0.00 0.00 2.67; H2 0.91 0.00 2.06; H3 -0.07 -0.97 3.20; H4 0.09 0.79 3.44; N5 -1.19 0.23 1.84; C6 -2.39 0.04 2.68; H7 -2.33 -0.92 3.23; H8 -2.46 0.85 3.43; H9 -3.30 0.04 2.07; Si10 -1.40 3.73 1.63; I11 0.76 4.18 2.86; Ti(s) -1.20 1.30 0.11; Si(s) -1.21 -1.36 0.18; Ti(s) -2.90 4.06 -0.19; Ti(s) 0.51 4.05 -0.10; Si(s) -1.22 5.99 0.02"}}, "doubts": ["Some of these results are doubtful; see the notes after them."], "notes_on_the_results": {"doubts": ["SiIN(CH3)2* has no spin in r²SCAN+rVV10, which would make the slab a stronger magnet. Its energy includes rev-vdW-DF2's change with spin less the clean slab's, of -0.01 eV.", "SiIN(CH3)2* had the program's warning on its electronic state: unconfirmed state.", "N(CH3)2* has no spin in r²SCAN+rVV10, which would make the slab a stronger magnet. Its energy includes rev-vdW-DF2's change with spin less the clean slab's, of -0.04 eV.", "N(CH3)2* had the program's warning on its electronic state: unconfirmed state.", "SiI* has no spin in r²SCAN+rVV10, which would make the slab a stronger magnet. Its energy includes rev-vdW-DF2's change with spin less the clean slab's, of -0.01 eV.", "SiI* had the program's warning on its electronic state: unconfirmed state.", "The top has no spin in r²SCAN+rVV10, which would make the slab a stronger magnet. Its energy includes rev-vdW-DF2's change with spin less the clean slab's, of -0.01 eV.", "The top had the program's warning on its electronic state: unconfirmed state."]}, "run_times": ["a search for a fragment's poses with the learned potential PET-MAD (101 atoms): 1,809 s on 16 vCPUs (Intel Xeon).", "a search for a step's saddles with the learned potential PET-MAD (101 atoms): 1,918 s on 16 vCPUs (Intel Xeon).", "rev-vdW-DF2 search for a saddle and its ends in our DFT code, with the learned potential PET-MAD choosing the steps, 2 runs (101 atoms): 2,845 to 3,348 s each on 16 vCPUs (Intel Xeon).", "rev-vdW-DF2 relaxation of a slab in our DFT code (90 atoms): 360 s on 16 vCPUs (AMD EPYC).", "rev-vdW-DF2 single point on a slab in our DFT code, with a search for lower electronic states, 4 runs (90 to 101 atoms): 38 to 9,352 s each on 16 vCPUs (AMD EPYC, Intel Xeon).", "r²SCAN+rVV10 single point on a slab in our DFT code, with a search for lower electronic states, 2 runs (90 to 101 atoms): 334 to 427 s each on 16 vCPUs (Intel Xeon).", "optB88-vdW single point on a slab in our DFT code, with a search for lower electronic states (90 atoms): 889 s on 16 vCPUs (AMD EPYC).", "RPBE single point on a slab in our DFT code, with a search for lower electronic states (90 atoms): 1,175 s on 16 vCPUs (AMD EPYC).", "searches for saddles and their ends with a learned potential, and not DFT (101 atoms): 19 s on one shared H100.", "rev-vdW-DF2 single point on a slab in our DFT code, with a search for lower electronic states (101 atoms): 1,450 s on 32 vCPUs (Intel Xeon).", "optB88-vdW single point on a slab in our DFT code, with a search for lower electronic states (101 atoms): 809 s on 32 vCPUs (AMD EPYC).", "RPBE single point on a slab in our DFT code, with a search for lower electronic states (101 atoms): 529 s on 32 vCPUs (AMD EPYC).", "rev-vdW-DF2 force constants of an adsorbate by finite differences in our DFT code, 2 runs (101 atoms): 1,061 to 4,881 s each on 16 vCPUs (AMD EPYC, Intel Xeon)."]}